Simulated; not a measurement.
{"formula": "Gd3AlCrS7", "space_group": "P1", "property": "electric field gradients and quadrupole couplings", "method": {"name": "r²SCAN", "program": "dft", "known_error": "In our tests on 74 crystals, none a known magnet or with a U, 83 quadrupole couplings lay typically 10% from the measured ones, but small ones can be far off, and in four salts with nearly degenerate d orbitals Fe's Mössbauer splittings were mostly 1.6 to 3 times too large."}, "notes": ["The gradients are for atoms at rest. Vzz is the tensor's principal value of largest size. A coupling is the size of eQVzz/h, for the isotope's tabulated quadrupole moment Q (Stone, IAEA, INDC(NDS)-0833, 2021). A site's number counts its element's sites in the structure's order.", "Spin–orbit coupling is left out, which can move the gradients at and beside Gd. In our tests it moved some heavy elements' by next to nothing, and Bi's in Bi₂Se₃ by over half.", "The gradients are those of the magnetic state, whose order, uneven filling of the orbitals or slight distortion can give a site a gradient or an asymmetry that the structure's symmetry forbids. Where it makes a site's atoms differ, the largest is given. An NQR line leaves out the hyperfine field of that order, which would split it.", "The remaining notes are on the crystal's structure and ground state.", "r²SCAN can choose the wrong magnetic order, or give one to a crystal that really has none.", "r²SCAN puts the magnetic metals Cr, Fe and Co too low in energy beside many of their compounds, so this crystal's energy above the hull may be too high."], "caution": "Some of these results are doubtful; see the notes after them.", "structure": {"cell": {"a": 6.152, "b": 9.715, "c": 9.724, "alpha": 119.65, "beta": 90.39, "gamma": 90.67}, "sites": [["Gd", "1a", 0, 0, 0], ["Gd", "1a", 0.0016, 0.3937, 0.9198], ["Gd", "1a", 0.0043, 0.467, 0.3915], ["Gd", "1a", 0.4991, 0.8487, 0.6201], ["Gd", "1a", 0.5025, 0.7726, 0.1497], ["Gd", "1a", 0.5049, 0.2437, 0.5439], ["Al", "1a", 0.4249, 0.2885, 0.1029], ["Al", "1a", 0.9251, 0.9563, 0.4381], ["Cr", "1a", 0.3257, 0.6232, 0.7759], ["Cr", "1a", 0.8252, 0.6262, 0.774], ["S", "1a", 0.06, 0.7206, 0.012], ["S", "1a", 0.0844, 0.7536, 0.6733], ["S", "1a", 0.102, 0.3841, 0.6348], ["S", "1a", 0.2696, 0.1433, 0.8634], ["S", "1a", 0.2734, 0.1956, 0.2507], ["S", "1a", 0.2749, 0.5281, 0.197], ["S", "1a", 0.2873, 0.9531, 0.4358], ["S", "1a", 0.5611, 0.8621, 0.9115], ["S", "1a", 0.5828, 0.4864, 0.8681], ["S", "1a", 0.602, 0.5213, 0.5353], ["S", "1a", 0.7698, 0.7171, 0.3478], ["S", "1a", 0.7734, 0.0522, 0.2929], ["S", "1a", 0.7751, 0.1006, 0.6777], ["S", "1a", 0.7872, 0.2871, 0.1024]], "relaxed_in": "r²SCAN", "starting_structure": "a calculated one from the Open Quantum Materials Database"}, "values": {"sites": {"Gd1": {"Vzz_1e21_V_per_m2": -11.3, "asymmetry": 0.58, "isotope": "155Gd", "quadrupole_coupling_size_MHz": 347, "highest_NQR_line_MHz": 183}, "Gd2": {"Vzz_1e21_V_per_m2": -10.7, "asymmetry": 0.59, "isotope": "155Gd", "quadrupole_coupling_size_MHz": 328, "highest_NQR_line_MHz": 173}, "Gd3": {"Vzz_1e21_V_per_m2": -12.9, "asymmetry": 0.35, "isotope": "155Gd", "quadrupole_coupling_size_MHz": 397, "highest_NQR_line_MHz": 203}, "Gd4": {"Vzz_1e21_V_per_m2": -12.7, "asymmetry": 0.42, "isotope": "155Gd", "quadrupole_coupling_size_MHz": 389, "highest_NQR_line_MHz": 200}, "Gd5": {"Vzz_1e21_V_per_m2": -10.1, "asymmetry": 0.86, "isotope": "155Gd", "quadrupole_coupling_size_MHz": 309, "highest_NQR_line_MHz": 173}, "Gd6": {"Vzz_1e21_V_per_m2": -12.0, "asymmetry": 0.14, "isotope": "155Gd", "quadrupole_coupling_size_MHz": 367, "highest_NQR_line_MHz": 184}, "Al1": {"Vzz_1e21_V_per_m2": 0.28, "asymmetry": 0.8, "Vzz_axis": "at 88° to its shortest bond (to S)", "isotope": "27Al", "quadrupole_coupling_size_MHz": 0.994, "highest_NQR_line_MHz": 0.272}, "Al2": {"Vzz_1e21_V_per_m2": 0.34, "asymmetry": 0.52, "Vzz_axis": "at 89° to its shortest bond (to S)", "isotope": "27Al", "quadrupole_coupling_size_MHz": 1.19, "highest_NQR_line_MHz": 0.342}, "Cr1": {"Vzz_1e21_V_per_m2": -5.59, "asymmetry": 0.66, "isotope": "53Cr", "quadrupole_coupling_size_MHz": 20.3, "highest_NQR_line_MHz": 10.8}, "Cr2": {"Vzz_1e21_V_per_m2": -5.62, "asymmetry": 0.56, "isotope": "53Cr", "quadrupole_coupling_size_MHz": 20.4, "highest_NQR_line_MHz": 10.7}, "S1": {"Vzz_1e21_V_per_m2": 3.2, "asymmetry": 0.54, "isotope": "33S", "quadrupole_coupling_size_MHz": 5.36, "highest_NQR_line_MHz": 2.81}, "S2": {"Vzz_1e21_V_per_m2": -2.64, "asymmetry": 0.83, "isotope": "33S", "quadrupole_coupling_size_MHz": 4.43, "highest_NQR_line_MHz": 2.46}, "S3": {"Vzz_1e21_V_per_m2": -1.9, "asymmetry": 0.9, "isotope": "33S", "quadrupole_coupling_size_MHz": 3.19, "highest_NQR_line_MHz": 1.79}, "S4": {"Vzz_1e21_V_per_m2": 2.72, "asymmetry": 0.12, "isotope": "33S", "quadrupole_coupling_size_MHz": 4.56, "highest_NQR_line_MHz": 2.29}, "S5": {"Vzz_1e21_V_per_m2": 2.61, "asymmetry": 0.4, "isotope": "33S", "quadrupole_coupling_size_MHz": 4.38, "highest_NQR_line_MHz": 2.25}, "S6": {"Vzz_1e21_V_per_m2": 2.59, "asymmetry": 0.27, "isotope": "33S", "quadrupole_coupling_size_MHz": 4.35, "highest_NQR_line_MHz": 2.2}, "S7": {"Vzz_1e21_V_per_m2": 4.37, "asymmetry": 0.07, "isotope": "33S", "quadrupole_coupling_size_MHz": 7.34, "highest_NQR_line_MHz": 3.67}, "S8": {"Vzz_1e21_V_per_m2": 3.36, "asymmetry": 0.29, "isotope": "33S", "quadrupole_coupling_size_MHz": 5.64, "highest_NQR_line_MHz": 2.86}, "S9": {"Vzz_1e21_V_per_m2": -2.62, "asymmetry": 0.62, "isotope": "33S", "quadrupole_coupling_size_MHz": 4.4, "highest_NQR_line_MHz": 2.34}, "S10": {"Vzz_1e21_V_per_m2": -2.59, "asymmetry": 0.32, "isotope": "33S", "quadrupole_coupling_size_MHz": 4.35, "highest_NQR_line_MHz": 2.21}, "S11": {"Vzz_1e21_V_per_m2": 2.61, "asymmetry": 0.27, "isotope": "33S", "quadrupole_coupling_size_MHz": 4.37, "highest_NQR_line_MHz": 2.21}, "S12": {"Vzz_1e21_V_per_m2": 2.74, "asymmetry": 0.14, "isotope": "33S", "quadrupole_coupling_size_MHz": 4.59, "highest_NQR_line_MHz": 2.3}, "S13": {"Vzz_1e21_V_per_m2": 2.57, "asymmetry": 0.35, "isotope": "33S", "quadrupole_coupling_size_MHz": 4.32, "highest_NQR_line_MHz": 2.2}, "S14": {"Vzz_1e21_V_per_m2": 4.37, "asymmetry": 0.03, "isotope": "33S", "quadrupole_coupling_size_MHz": 7.33, "highest_NQR_line_MHz": 3.66}}}, "ground_state": {"method": "r²SCAN", "program": "dft", "energy_above_hull_meV_per_atom": 4, "magnetic_order": "ferrimagnetic", "kind_of_order_is_decided_in_this_method": false}, "notes_on_the_results": {"notes": ["By Löwdin's projections, Al1's p orbital along the axis of Vzz holds 0.54 electrons, and the two across it 0.56 each on average; Al2's p orbital along the axis of Vzz holds 0.54 electrons, and the two across it 0.56 each on average. These counts move charge from anions to cations, so they compare only between sites with like neighbours, and to about 0.03 electron. In our tests an imbalance of under 0.2 electron followed the gradient poorly.", "The gradient at Gd1, Gd2, Gd3, Gd4, Gd5 and Gd6 is less sure than the known error says: in our tests on three metals, Gd's was 0.4 to 1.6 times the measured one.", "Where the asymmetry is near 1, Vzz's sign and axis say little.", "The remaining notes are on the crystal's structure and ground state.", "The crystal's relaxation began in space group P6_3 with 24 atoms in the primitive cell, and didn't keep that symmetry.", "The magnetic order is undecided, since the runs disagree on how the lowest states rank.", "Against the structure on which the magnetic orders were first compared, the lowest one's relaxation strains the crystal by up to 1.2% and shifts atoms by up to 0.14 Å.", "Without a U, the gap in r²SCAN of a compound with moments on an open d shell can be several times too narrow."]}, "run_times": {"this_property": ["r²SCAN single point with electric field gradients (24 atoms, 288 k-points, spin-polarised): 22 min on 16 vCPUs (AMD EPYC).", "r²SCAN single point (24 atoms, 288 k-points, spin-polarised): 17 min on 16 vCPUs (AMD EPYC).", "Together these used 10 vCPU-hours."]}}